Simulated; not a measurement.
{"formula": "ScVRu", "space_group": "Cmcm", "property": "relaxed structure and formation energy", "method": {"name": "r²SCAN", "program": "dft", "known_error": "On magnetic metals in our tests, it missed measured formation enthalpies by 0.08 eV per atom and volumes by 2% on average. Its competing phases and elements may have used any of our builds. Put on one zero, their energies agreed within 0.13 meV per atom in nine of ten, but about one magnetic run in fifty ended in another state."}, "notes": ["A learned potential took the relaxation's first steps, and DFT finished it. No distortion of lower symmetry was looked for, except any that an order of spins or orbitals brings, so the crystal may be unstable against one.", "The hull is built from a list of measured and predicted phases of these elements, in the same method. Most of those were relaxed by a learned potential and then loosely by DFT, which in a few left the potential's cell as it was.", "In our tests the cohesive energies of 22 transition metals missed by 0.4 eV per atom on average, and a compound carries its elements' errors in proportion.", "The states at the Fermi level are averaged over about 0.1 eV.", "The formation energy is relative to hcp Sc (ferromagnetic in r²SCAN, unlike the real metal; the moments lower that metal by about 40 meV per Sc atom), bcc V and hcp Ru.", "Our list of phases has no other structure of this formula, so none was compared.", "r²SCAN can give a metal moments that are too large, or that the real one lacks, and can choose the wrong order."], "caution": "Some of these results are doubtful; see the notes after them.", "structure": {"cell": {"a": 3.133, "b": 13.71, "c": 4.417}, "sites": [["Sc", "4c", 0, 0.0812, 0.25], ["V", "4c", 0, 0.7628, 0.25], ["Ru", "4c", 0, 0.4056, 0.25]], "relaxed_in": "r²SCAN", "before_relaxation": {"source": "a calculated one from the Alexandria database", "space_group": "Cmcm", "cell": {"a": 3.134, "b": 13.729, "c": 4.42}, "sites": [["Sc", "4c", 0, 0.0817, 0.25], ["V", "4c", 0, 0.7615, 0.25], ["Ru", "4c", 0, 0.4054, 0.25]]}}, "values": {"formation_energy_eV_per_atom": -0.376, "energy_above_hull_meV_per_atom": 89, "cohesive_energy_eV_per_atom": 5.37, "band_gap_eV": 0.0, "states_at_fermi_level_per_eV_per_atom": 0.64, "unenhanced_sommerfeld_coefficient_mJ_per_K2_per_mol_of_atoms": 1.51, "density_g_per_cm3": 6.9, "volume_Å3_per_atom": 15.81, "magnetic_order": "antiferromagnetic", "kind_of_order_is_decided_in_this_method": true, "net_moment_μB_per_formula_unit": 0.0, "dimensions_of_bonding": 3, "is_polar": false, "nearest_neighbours_Å": {"V–Ru": 2.51, "Sc–Ru": 2.71}, "neighbours": {"Sc": "6 Ru (4 at 2.71 and 2 at 2.87 Å), 4 V (2 at 2.94 and 2 at 3.07 Å) and 4 Sc (2 at 3.13 and 2 at 3.14 Å)", "V": "4 Ru (2 at 2.51 and 2 at 3.20 Å), 6 V (4 at 2.73 and 2 at 3.13 Å) and 4 Sc (2 at 2.94 and 2 at 3.07 Å)", "Ru": "4 V (2 at 2.51 and 2 at 3.20 Å), 6 Sc (4 at 2.71 and 2 at 2.87 Å) and 2 Ru at 3.13 Å"}, "lowest_mixture_of_other_formulas": [{"formula": "Sc3Ru2", "space_group": "I4/mmm", "share_of_atoms": 0.556, "formation_energy_eV_per_atom": -0.564, "structure_is_by_analogy": true}, {"formula": "V3Ru", "space_group": "Immm", "share_of_atoms": 0.444, "formation_energy_eV_per_atom": -0.341, "structure_is_by_analogy": true}], "energy_above_that_mixture_meV_per_atom": 89}, "notes_on_the_results": {"notes": ["In its magnetic order, a distortion strains the crystal by up to 0.6% and shifts atoms by up to 0.02 Å, which is averaged out in the structure that is given."]}, "run_times": {"relaxation_and_ground_state": ["The learned potential PET-OMat, first guess at the structure, which DFT may not use (6 atoms): 7 s on 4 vCPUs (Intel Xeon).", "r²SCAN single point, 10 runs: from 7 s (6 atoms, 360 k-points, light settings) to 41 s (6 atoms, 960 k-points, spin-polarised) on 4 vCPUs (Intel Xeon), summing to 4.0 min.", "r²SCAN single point, 9 runs (spin-polarised): from 7 s (12 atoms, 200 k-points, light settings) to 36 s (24 atoms, 96 k-points, light settings) on 16 vCPUs, summing to 2.8 min.", "r²SCAN relaxation, 2 runs (spin-polarised, 6 steps): 12 s (6 atoms, 450 k-points) and 36 s (12 atoms, 210 k-points) on 16 vCPUs (Intel Xeon).", "r²SCAN single point with band energies (12 atoms, 480 k-points, bands at 338 k-points, spin-polarised): 23 s on 16 vCPUs (AMD EPYC).", "Together these used 81 vCPU-minutes."]}}